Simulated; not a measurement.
{"formula": "Y2MgC", "space_group": "P6_3/mmc", "property": "electric field gradients and quadrupole couplings", "method": {"name": "r²SCAN", "program": "dft", "known_error": "In our tests on 74 crystals, none a known magnet or with a U, 83 quadrupole couplings lay typically 10% from the measured ones, but small ones can be far off, and in four salts with nearly degenerate d orbitals Fe's Mössbauer splittings were mostly 1.6 to 3 times too large."}, "notes": ["The gradients are for atoms at rest. Vzz is the tensor's principal value of largest size. A coupling is the size of eQVzz/h, for the isotope's tabulated quadrupole moment Q (Stone, IAEA, INDC(NDS)-0833, 2021).", "The gradients are those of the magnetic state, whose order, uneven filling of the orbitals or slight distortion can give a site a gradient or an asymmetry that the structure's symmetry forbids. Where it makes a site's atoms differ, the largest is given. An NQR line leaves out the hyperfine field of that order, which would split it."], "caution": "Some of these results are doubtful; see the notes after them.", "values": {"sites": {"Y": {"Vzz_1e21_V_per_m2": 0.63, "asymmetry": 0.0}, "Mg": {"Vzz_1e21_V_per_m2": -1.35, "asymmetry": 0.0, "Vzz_axis": "along c", "isotope": "25Mg", "quadrupole_coupling_size_MHz": 6.48, "highest_NQR_line_MHz": 1.94}, "C": {"Vzz_1e21_V_per_m2": 0.54, "asymmetry": 0.0}}}, "structure": {"cell": {"a": 3.585, "c": 17.239}, "sites": [["Y", "4f", "1/3", "2/3", 0.5783], ["Mg", "2c", "1/3", "2/3", 0.25], ["C", "2a", 0, 0, 0]], "relaxed_in": "r²SCAN", "starting_structure": "a calculated one from the Alexandria database"}, "ground_state": {"method": "r²SCAN", "program": "dft", "energy_above_hull_meV_per_atom": 27, "magnetic_order": "antiferromagnetic"}, "notes_on_the_results": {"notes": ["At Y and C, a coarser mesh of k-points may change the gradient by up to a quarter, or by 0.04 × 10²¹ V/m² where it is small.", "The remaining notes are on the crystal's structure and ground state.", "Only some starts reach its moments, and DFT often gives such a metal moments that the real one lacks, so this one's may not be real."]}, "run_times": {"this_property": ["r²SCAN single point with electric field gradients, 2 runs (8 atoms, spin-polarised): 38 s (1,200 k-points) and 60 s (2,645 k-points) on 16 vCPUs (AMD EPYC)."]}}